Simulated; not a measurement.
{"formula": "Ba2Cu2Cd2S5", "space_group": "C2/m", "property": "point defect", "of": {"defect": "K on Ba's site"}, "method": {"name": "r²SCAN supercell at one k-point, searched from several starting structures in PBEsol, corrected for its size, and set against HSE06's band edges", "program": "VASP 6.6.1, with our DFT code for the band edges and the permittivity, and pydefect 0.10.1 for the correction", "known_error": "Twenty-four acceptors' levels were 0.26 eV from measured ones on average, and mostly too deep, and localised holes were up to 0.8 eV too deep; formation energies were 0.5 eV off for Schottky and Frenkel pairs, nearly all in halides, and a like calculation of neutral oxygen vacancies was 0.8 eV off."}, "notes": ["Charges from +1 to −1 were calculated, in a supercell of 55 atoms whose images lie 10.1 Å apart. There, at one mean-value k-point, away from Γ, VASP relaxed ten defect structures with PBEsol, and then, with r²SCAN, the best at each charge that the defect held. A relaxation stops, often at its first step in the second functional, once it is predicted to gain under 4 meV more in the first or 8 meV in the second, and that gain is counted. One that runs out of steps may have up to 50 meV left. The size correction (after Kumagai and Oba) uses a static permittivity of 11.6 to 19.9 by axis.", "Only the nearest neighbours are listed, so longer bonds may be left out.", "The remaining notes are on the crystal's structure and ground state.", "r²SCAN puts Cu's and Ag's filled d levels too high, so such a compound's gap is typically 0.6 to 1.1 eV too narrow, and can close."], "caution": "Some of these results are doubtful; see the notes after them.", "values": {"host_band_gap_eV": 2.19, "stable_charges": [0, -1], "further_charges_may_be_stable": true, "transition_levels": [{"charges": "0/-1", "above_valence_band_eV": 0.32, "below_conduction_band_eV": 1.87}], "formation_energy_with_fermi_level_at_valence_band_top_eV": {"+1": 1.67, "0": 0.73, "-1": 1.05}, "formation_energy_with_fermi_level_in_mid_gap_eV": -0.05, "growth_for_these_energies": {"favours_the_defect": "most", "chemical_potentials_from_elements_at_0_K_eV": {"K": -2.13, "Ba": -4.21}, "in_equilibrium_with": ["the phases into which the crystal would decompose, in its place", "elemental Cu", "solid CdS from the Materials Project", "solid Ba₂CdS₃ from the Materials Project", "solid BaCu₃S₃ from Alexandria", "solid KCu₃S₂ (structure by analogy)"]}, "unpaired_electrons": {"0": 1, "-1": 0}}, "structure": {"cell": {"a": 14.717, "b": 4.102, "c": 9.204, "beta": 113.58}, "sites": [["Ba", "4i", 0.3298, 0, 0.8038], ["Cu", "4i", 0.3759, 0, 0.4533], ["Cd", "4i", 0.0503, 0, 0.7572], ["S", "2a", 0, 0, 0], ["S", "4i", 0.1285, 0, 0.4409], ["S", "4i", 0.3369, 0, 0.1852]], "relaxed_in": "r²SCAN", "starting_structure": "a calculated one from the Open Quantum Materials Database"}, "ground_state": {"method": "r²SCAN", "program": "our DFT code", "energy_above_hull_meV_per_atom": 9, "magnetic_order": "none"}, "notes_on_the_results": {"notes": ["Aligned by the mean electrostatic potential, HSE06's valence-band top lies 0.61 eV below r²SCAN's, and its conduction-band bottom 0.09 eV above r²SCAN's, whose gap is 1.49 eV with the supercell's settings. Unless it is said below, a deep level stays put while those edges move, so its depth changes by that edge's shift.", "At the level (0/−1) the hole is localised on and around one Cu (one with 3 S neighbours). Its energy is taken from the orbital that it empties, in the distorted cell with that orbital filled, since r²SCAN would spread it out, and moves with the valence-band top from r²SCAN to HSE06. In our tests holes that spread this far over their neighbours came out 0.2 to 0.3 eV too deep in a cell of the usual size. So this acceptor may really be shallow. It isn't known whether the defect can turn positive, since no starting structure put a second hole into the first one's distortion.", "At a charge of −1, it has 8 S at 3.21 to 3.52 Å and 3 Cu at 3.62 to 3.66 Å, where Ba had 8 S at 3.18 to 3.47 Å and 3 Cu at 3.55 to 3.64 Å. At a charge of 0 the defect has the localised hole. 35% of its orbital is on one Cu, with 21% on another Cu and 16% in all on two S nearby. The first Cu's 3 bonds to S, of 2.27 to 2.31 Å, shorten by 0.04 Å.", "These energies put the crystal 9 meV per atom above its competing phases of other formulas, which is within the functional's error, so it is taken as level with them, which narrows the chemical potentials' range or fixes them.", "The following capture's numbers are only for information, and aren't settled, since the carrier is loosely trapped, and in GaN such a one's emission came out 0.8 eV too low. At a charge of 0 the defect can capture an electron from the conduction-band bottom, which frees 1.87 eV. The atoms then move, by 2.7 amu^½ Å in mass-weighted distance, and give 0.27 eV to phonons, so the emission peaks at 1.60 eV. Of that relaxation, 0.13 eV is the correction for the cell's size, mostly for the ions' polarisation beyond it. The motion and its forces are only those within the cell. By the forces that set off that motion, the phonons' mean energy is 23 meV, and so the Huang–Rhys factor is 11. That makes the band 0.19 eV wide at half its height in the cold, and 0.29 eV at 300 K. The two states' parabolas cross 2.4 eV up, which is the classical barrier to capture without light. Any error in HSE06's gap passes into these energies.", "With the Fermi level less than 1.15 eV below the conduction-band bottom its energy is below zero, so it would form until it had pushed the Fermi level back."]}, "run_times": {"this_property": ["Our DFT code, r²SCAN single point (11 atoms, 36 k-points): 12 s on 4 vCPUs (Intel Xeon).", "Our DFT code, HSE06 single point with band energies (11 atoms, 60 k-points, bands at 5 k-points): 3.1 min on 16 vCPUs (Intel Xeon).", "Our DFT code, r²SCAN single point with band energies (11 atoms, 108 k-points, bands at 4 k-points): 21 s on 4 vCPUs (Intel Xeon).", "Our DFT code, r²SCAN DFPT Γ-point phonons, permittivity and Born charges with their ground state (11 atoms, 108 k-points, further k-points of its own for the field's response): 80 s on 16 vCPUs (AMD EPYC).", "pydefect, finite-size charge corrections, 14 runs: 2 to 4 s each on 4 vCPUs, summing to 33 s.", "Its runs, timed or not, include those on the perfect crystal, and any on an element, but not those behind its hull of competing phases."]}}